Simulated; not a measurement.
{"formula": "Sr2ZnO3", "space_group": "Immm", "property": "Bader charges", "method": {"name": "r²SCAN, with Bader's analysis of the density", "program": "our DFT code", "known_error": "In our tests on over 100 crystals, our DFT code's and VASP's mean charges of an element differed by 0.01 e in the median, and by about 0.3 e at most, in perchlorates, where our DFT code's match a calculation with all the electrons."}, "notes": ["Sites are numbered by element in the order of the structure's list, and are given only where an element's atoms differ by 0.05 e or more.", "A Bader charge is not an oxidation state: in a salt it's usually smaller, and in an alloy it also counts how the atoms share the space.", "Our own script averages the atoms' charges, and gives any maximum of the density on a bond between two like atoms of a non-metal or metalloid to those atoms.", "The remaining notes are on the crystal's structure and ground state.", "The gap of an oxide of Zn, Cd, In or tetravalent Sn in r²SCAN is often half the real one."], "caution": "The crystal's structure or ground state is in some doubt; see the notes after the results.", "structure": {"cell": {"a": 3.478, "b": 3.977, "c": 12.941}, "sites": [["Sr", "4i", 0, 0, 0.3501], ["Zn", "2a", 0, 0, 0], ["O", "2d", 0.5, 0, 0.5], ["O", "4i", 0, 0, 0.1571]], "relaxed_in": "r²SCAN", "starting_structure": "a calculated one from the Open Quantum Materials Database"}, "values": {"mean_charges_e": {"Sr": 1.56, "Zn": 1.13, "O": -1.42}, "charges_of_unlike_sites_e": {"O1": -1.38, "O2": -1.43}, "mean_basin_volumes_Å3": {"Sr": 16.4, "Zn": 12.2, "O": 14.8}}, "ground_state": {"method": "r²SCAN", "program": "our DFT code", "energy_above_hull_meV_per_atom": 90, "magnetic_order": "none"}, "notes_on_the_results": {"notes": ["The remaining notes are on the crystal's structure and ground state.", "Another structure of this formula, one built by analogy with a form of Sr₂ZnS₃, in space group Pnma, lies 85 meV per atom below the crystal."]}, "run_times": {"this_property": ["Our DFT code, r²SCAN single point with Bader charges (6 atoms, 480 k-points): 9 s on 4 vCPUs (AMD EPYC)."]}}